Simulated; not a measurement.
{"formula": "Er2Ge2O7", "space_group": "P4_12_12", "property": "effective masses", "method": {"name": "r²SCAN without spin–orbit coupling or phonons, as the bare bands' conductivity masses, averaged over each edge's carriers at 300 K", "program": "Our DFT code and BoltzTraP2 26.3.1"}, "notes": ["A carrier's mass is the harmonic mean over directions.", "The distance to the next band is the least at one k-point, among the states within 0.1 eV of the edge.", "Real 4f levels, which are left out, can lie within the gap, and then take the place of a band edge.", "The remaining notes are on the crystal's structure and ground state.", "A real form can lie above another if it is made at high pressure or temperature. DFT can also misrank two forms, as r²SCAN puts rutile above anatase, and hcp Co above bcc.", "Er is calculated as trivalent, with its 4f electrons held in the core, so their moment and levels are left out. Its PAW file is pslibrary's, regenerated with an added f projector that was set by agreement with VASP.", "The gap in r²SCAN is usually too narrow, but the 4f levels that are left out, above all Pr's and Tb's, can really lie inside a wide gap, and make the real one narrower still."], "caution": "Some of these results are doubtful; see the notes after them.", "values": {"electron_mass_mₑ": 0.44, "electron_masses_by_direction_mₑ": {"in the ab plane": 0.49, "along c": 0.37}, "electron_density_of_states_mass_mₑ": 0.44, "effective_density_of_conduction_states_at_300_K_per_cm3": 7.3e+18, "conduction_bottom_at": "Γ", "distance_to_the_next_conduction_band_eV": 1.11, "hole_mass_mₑ": 14, "hole_masses_by_direction_mₑ": {"in the ab plane": 28, "along c": 7.0}, "hole_density_of_states_mass_mₑ": 13, "effective_density_of_valence_states_at_300_K_per_cm3": 1.2e+21, "valence_top_at": "Γ", "distance_to_the_next_valence_band_eV": 0.0}, "structure": {"cell": {"a": 6.754, "c": 12.304}, "sites": [["Er", "8b", 0.1265, 0.3546, 0.1145], ["Ge", "8b", 0.1005, 0.151, 0.6315], ["O", "4a", 0.8041, 0.8041, 0], ["O", "8b", 0.0342, 0.0778, 0.872], ["O", "8b", 0.0645, 0.6623, 0.179], ["O", "8b", 0.1432, 0.3192, 0.2942]], "relaxed_in": "r²SCAN", "starting_structure": "a measured one from the Crystallography Open Database"}, "ground_state": {"method": "r²SCAN", "program": "our DFT code", "energy_above_hull_meV_per_atom": 16, "magnetic_order_without_4f_moments": "none"}, "notes_on_the_results": {"notes": ["The remaining notes are on the crystal's structure and ground state.", "The crystal lies 16 meV per atom above another structure of this formula, one built by analogy with a form of Ho₂Ge₂O₇, in space group Fd-3m."], "on_the_method": {"known_error": "We have no test on bands as narrow as its holes', whose masses depend strongly on the functional, and whose real carriers often hop as small polarons."}}, "run_times": {"this_property": ["Our DFT code, r²SCAN single point with band energies, 6 runs (44 atoms, 16 k-points): from 18 s (bands at 18 k-points) to 3.8 min (bands at 320 k-points) on 16 vCPUs, summing to 10 min.", "Our DFT code, r²SCAN single point with band energies (44 atoms, 16 k-points, bands at 1 k-point): 26 s on 4 vCPUs (AMD EPYC).", "BoltzTraP2, band interpolation and Boltzmann transport (44 atoms, 17 bands, 187 irreducible k-points): 7 s on 4 vCPUs (AMD EPYC).", "Together these used 2.7 vCPU-hours."]}}